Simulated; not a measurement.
{"material": "amorphous B₃₈Y₃₄Si₂₈ oxynitride with 42% N", "family": "silicate glasses and oxynitrides", "design": {"base": "B", "second": "Si", "second_percent": 28, "third": "Y", "third_percent": 34, "fourth": null, "fourth_percent": 0, "nitrogen": 42}, "nominal_atomic_percent": {"B": 16.13, "N": 24.17, "O": 33.38, "Si": 11.89, "Y": 14.44}, "method": "One cell of this glass, which learned potentials quenched from the melt and DFT then relaxed. One cell's values scatter about the glass's. Springs kept the hot anions from pairing. So fast a quench leaves more disorder than a real glass has, and the composition may really crystallise or unmix. VASP then calculated the cells in r²SCAN+rVV10 at one k-point, without spin. A cell counts as relaxed if no force is over 0.15 eV/Å. A learned potential proposes how the ions follow a strain or a field, and directions in which it slides are pinned. That can leave one cell's modulus a fifth too high. The moduli are Voigt's averages, an upper bound. Neighbours are counted within 1.32 times the cation's usual distance to its three nearest anions, and their means are over the cations. The mean bond length averages each kind of bond's median. The formation energy is from the elements' crystals and molecules, whose runs had their own cutoff and k-meshes, with no correction. The electrons' responses are plain r²SCAN's. The spectrum is of independent electrons on a finer mesh, with the empty bands raised by HSE06's shift. Tauc's line is fitted where α is 30,000 to 200,000 per cm, and no gap is given where it ends well below the cells' lowest transitions. The index is at 633 nm, from ε∞ in a finite field, with that spectrum's dispersion.", "check_against_measurements": {"summary": "Against measurements on dense films and bulk glasses of oxides and oxynitrides, this method's mean error, and its root-mean-square error in a change, were: density 1% low and 5% (45 cases); Young's modulus 18% low and 21% (29 cases); index 1% high and 3% (34 cases); dielectric constant κ 3% low and 37% (76 cases); Tauc gap 13% low and 23% (31 cases, and 1 with no value). Over amorphous materials of all sorts, they were 1% high and 2% for 50 bond lengths, and 1% high and 13% for 53 coordination numbers. No formation energy or thermal conductivity was compared.", "properties": {"density": {"bar": "met", "least_change_taken_as_resolved": "12%"}, "Young's modulus": {"bar": "missed, with an error in a change of 21% (23% among films), against a bar of 11% and 64% for predicting no change", "least_change_taken_as_resolved": "26%"}, "refractive index": {"bar": "missed, with an error in a change of 4.1% among films, against a bar of 3.5% and 19% for predicting no change", "least_change_taken_as_resolved": "7%"}, "dielectric constant κ": {"bar": "missed, with an error in a change of 37% (45% among films), against a bar of 15% and 90% for predicting no change", "least_change_taken_as_resolved": "57%"}, "Tauc gap": {"bar": "missed, with an error in a change of 23%, against a bar of 9% and 39% for predicting no change", "least_change_taken_as_resolved": "26%"}, "mean bond length": {"bar": "missed, with an error in a change of 2.7% among films, against a bar of 2% and 22% for predicting no change", "least_change_taken_as_resolved": "4%"}, "mean coordination number": {"bar": "missed, with an error in a change of 13% (15% among films), against a bar of 10% and 69% for predicting no change", "least_change_taken_as_resolved": "17%"}}}, "caution": "Some of these results are doubtful; see the notes after them.", "atoms_in_the_cell": {"B": 17, "N": 24, "O": 34, "Si": 11, "Y": 15}, "density_g_per_cm3": 3.875, "youngs_modulus_gpa": 122.744, "mean_coordination": 4.581, "mean_bond_length_angstrom": 1.976, "formation_energy_ev_per_atom": -2.404, "static_dielectric_constant": 12.089, "refractive_index": 1.957, "tauc_gap_ev": 4.485, "bulk_modulus_gpa": 105.464, "shear_modulus_gpa": 46.992, "electronic_dielectric_constant": 3.718, "hse06_gap_between_levels_at_gamma_ev": 4.363, "failures": [], "structure_from_the_learned_potential": {"cubic_cell_side_angstrom": 10.522, "positions_angstrom": {"B": [[1.776, 9.892, 5.019], [4.11, 0.045, 8.468], [7.672, 1.164, 0.299], [2.201, 0.967, 7.301], [4.063, 2.286, 3.426], [4.416, 1.884, 6.769], [2.381, 4.231, 3.614], [7.119, 8.777, 1.177], [2.452, 1.874, 5.012], [0.091, 5.499, 4.21], [5.411, 7.061, 4.936], [4.65, 4.537, 2.621], [0.764, 8.661, 9.403], [3.821, 4.258, 9.039], [0.294, 1.211, 3.98], [8.311, 4.073, 4.43], [3.302, 10.26, 3.339]], "N": [[1.001, 4.453, 3.859], [9.414, 3.046, 7.766], [4.459, 9.853, 9.619], [0.874, 9.166, 5.874], [10.066, 9.413, 9.215], [2.931, 2.924, 4.108], [4.209, 0.867, 3.421], [9.25, 5.133, 4.405], [4.443, 6.739, 5.913], [2.932, 9.34, 4.412], [4.994, 0.992, 7.773], [1.53, 0.856, 4.686], [3.449, 5.108, 3.143], [8.816, 8.772, 5.127], [7.8, 3.757, 3.084], [2.987, 1.863, 6.423], [6.692, 2.09, 0.855], [8.811, 0.432, 0.889], [5.069, 3.153, 2.827], [7.543, 0.597, 9.426], [3.901, 7.399, 0.666], [2.562, 3.556, 8.938], [4.159, 4.716, 10.362], [0.431, 6.984, 4.062]], "O": [[7.717, 3.602, 5.616], [7.58, 7.95, 7.506], [4.686, 4.572, 7.986], [5.316, 7.269, 3.609], [2.816, 10.444, 7.924], [5.22, 2.55, 5.919], [0.922, 1.285, 7.447], [7.699, 8.257, 2.311], [10.426, 8.967, 2.211], [7.511, 0.652, 6.726], [1.899, 9.113, 10.102], [5.587, 5.355, 1.859], [1.439, 4.01, 0.942], [6.12, 9.086, 5.607], [3.587, 7.493, 8.583], [9.481, 6.247, 1.848], [6.845, 6.738, 5.313], [2.221, 5.238, 6.482], [7.638, 5.165, 7.945], [0.105, 4.913, 9.072], [7.051, 1.171, 3.387], [0.341, 2.338, 9.967], [0.908, 7.381, 8.942], [10.277, 6.922, 6.637], [6.836, 2.817, 8.078], [7.821, 8.548, 10.471], [6.098, 9.603, 1.33], [6.272, 6.277, 10.063], [1.425, 6.947, 1.568], [2.903, 9.883, 2.053], [0.238, 1.592, 2.665], [2.602, 1.578, 0.461], [8.73, 3.837, 0.002], [9.664, 0.963, 4.658]], "Si": [[0.077, 7.332, 2.365], [8.658, 9.899, 10.037], [6.73, 2.549, 2.538], [3.531, 8.49, 9.918], [10.293, 7.947, 5.361], [1.892, 2.883, 10.366], [7.438, 8.221, 5.897], [9.803, 3.499, 9.37], [4.931, 6.089, 0.461], [6.743, 1.159, 8.044], [7.985, 3.72, 7.217]], "Y": [[9.277, 6.829, 8.507], [5.701, 6.711, 7.853], [9.719, 0.17, 6.754], [4.079, 4.541, 5.698], [7.5, 6.263, 3.09], [1.069, 3.616, 7.188], [3.181, 7.51, 2.92], [6.591, 4.033, 9.946], [2.332, 7.384, 6.73], [4.662, 0.596, 1.011], [10.021, 3.893, 2.202], [0.856, 0.175, 0.973], [8.669, 10.136, 3.082], [5.873, 0.553, 5.06], [1.966, 5.815, 10.329]]}}, "structure_relaxed_by_dft": {"cubic_cell_side_angstrom": 10.507, "positions_angstrom": {"B": [[1.777, 9.882, 5.029], [4.094, 0.023, 8.433], [7.659, 1.165, 0.288], [2.197, 0.951, 7.261], [4.066, 2.29, 3.408], [4.408, 1.886, 6.751], [2.389, 4.221, 3.599], [7.128, 8.766, 1.189], [2.469, 1.869, 4.991], [0.102, 5.487, 4.231], [5.405, 7.076, 4.927], [4.654, 4.542, 2.61], [0.76, 8.645, 9.391], [3.822, 4.257, 9.019], [0.304, 1.23, 3.992], [8.293, 4.067, 4.414], [3.291, 10.254, 3.345]], "N": [[1.015, 4.442, 3.874], [9.379, 3.004, 7.756], [4.454, 9.817, 9.576], [0.856, 9.165, 5.869], [10.074, 9.433, 9.214], [2.94, 2.922, 4.098], [4.203, 0.873, 3.383], [9.254, 5.095, 4.39], [4.415, 6.733, 5.874], [2.948, 9.332, 4.44], [4.971, 0.993, 7.765], [1.553, 0.854, 4.648], [3.449, 5.112, 3.117], [8.782, 8.78, 5.132], [7.785, 3.765, 3.066], [2.989, 1.85, 6.401], [6.665, 2.084, 0.842], [8.793, 0.436, 0.882], [5.073, 3.163, 2.827], [7.537, 0.588, 9.394], [3.907, 7.394, 0.669], [2.568, 3.548, 8.918], [4.167, 4.729, 10.336], [0.406, 6.982, 4.069]], "O": [[7.698, 3.612, 5.609], [7.585, 7.948, 7.531], [4.69, 4.58, 7.96], [5.336, 7.28, 3.593], [2.805, 10.388, 7.867], [5.225, 2.522, 5.881], [0.919, 1.284, 7.423], [7.705, 8.289, 2.347], [10.428, 8.97, 2.224], [7.474, 0.638, 6.692], [1.904, 9.081, 10.097], [5.605, 5.355, 1.844], [1.441, 3.991, 0.939], [6.06, 9.037, 5.674], [3.569, 7.456, 8.573], [9.461, 6.261, 1.843], [6.833, 6.729, 5.34], [2.223, 5.235, 6.481], [7.621, 5.145, 7.936], [0.102, 4.876, 9.05], [7.039, 1.183, 3.381], [0.345, 2.314, 9.943], [0.873, 7.355, 8.95], [10.209, 6.917, 6.639], [6.81, 2.797, 8.068], [7.846, 8.518, 10.474], [6.086, 9.577, 1.308], [6.277, 6.293, 10.03], [1.43, 6.935, 1.573], [2.894, 9.845, 2.062], [0.19, 1.583, 2.663], [2.609, 1.564, 0.445], [8.714, 3.818, 0.009], [9.666, 0.997, 4.703]], "Si": [[0.084, 7.333, 2.371], [8.652, 9.885, 10.018], [6.716, 2.559, 2.523], [3.524, 8.464, 9.904], [10.26, 7.949, 5.37], [1.892, 2.87, 10.336], [7.424, 8.216, 5.921], [9.778, 3.465, 9.356], [4.943, 6.096, 0.456], [6.712, 1.136, 8.022], [7.957, 3.696, 7.207]], "Y": [[9.233, 6.794, 8.528], [5.687, 6.703, 7.828], [9.678, 0.18, 6.785], [4.081, 4.522, 5.698], [7.491, 6.273, 3.083], [1.053, 3.623, 7.165], [3.19, 7.503, 2.923], [6.57, 4.031, 9.926], [2.346, 7.392, 6.692], [4.658, 0.581, 0.989], [10.014, 3.893, 2.217], [0.856, 0.17, 0.962], [8.688, 10.184, 3.087], [5.831, 0.51, 5.03], [1.973, 5.804, 10.309]]}}, "notes_on_the_results": {"known_limit": "Over the 6 cells of amorphous B₃₈Y₃₄Si₂₈ oxynitride with 42% N, 6 of the 96 B atoms have only two neighbours. The learned potential's fast quench often leaves such atoms, so boron's coordination here, and the properties that depend on it, needn't be a real glass's."}, "run_times": ["melt and quench on the learned potential PET-MAD-S 1.6 (with VASP's single points, to correct its pressure), 6 runs (99 to 101 atoms): 5,501 to 7,588 s each on 4 vCPUs (AMD EPYC).", "r²SCAN+rVV10 relaxation in VASP, 6 runs (99 to 101 atoms): 260 to 1,646 s each on 16 vCPUs (AMD EPYC, Intel Xeon).", "r²SCAN response to a field in VASP, 4 runs (99 to 101 atoms): 1,123 to 1,702 s each on 16 vCPUs (AMD EPYC, Intel Xeon).", "r²SCAN+rVV10 force constants in VASP, 4 runs (99 to 101 atoms): 489 to 1,833 s each on 16 vCPUs (AMD EPYC).", "r²SCAN+rVV10 elastic constants in VASP, 5 runs (99 to 101 atoms): 665 to 1,245 s each on 16 vCPUs (AMD EPYC, Intel Xeon).", "HSE06 levels in VASP, 4 runs (99 to 101 atoms): 185 to 298 s each on 16 vCPUs (AMD EPYC).", "r²SCAN optical spectrum in VASP, 4 runs (99 to 101 atoms): 473 to 630 s each on 16 vCPUs (AMD EPYC, Intel Xeon).", "r²SCAN+rVV10 elastic constants in VASP, with no result: 891 s on 16 vCPUs (AMD EPYC)."]}